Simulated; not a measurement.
{"formula": "RbLiCN2", "space_group": "P2/c", "property": "band gap", "method": {"name": "HSE06, without phonons or spin–orbit coupling, but for the values that name the coupling", "program": "dft", "known_error": "In our tests on crystals other than halides to which it gave 4 to 6 eV, HSE06 missed 14 measured band gaps by 0.4 eV on average, nearly always too narrow, and 28 edges of absorption by as much, either way."}, "notes": ["HSE06's band edges were sought on its k-mesh, at points where the ground state's bands lie at or near their edges, and where its own levels pointed to a narrower gap. So a place that symmetry doesn't fix is usually taken from those bands, and is only rough.", "Coordinates of k are in the reciprocal axes of the conventional cell."], "structure": {"cell": {"a": 5.859, "b": 4.453, "c": 5.943, "beta": 107.92}, "sites": [["Rb", "2e", 0, 0.2381, 0.25], ["Li", "2f", 0.5, 0.9879, 0.25], ["C", "2b", 0.5, 0.5, 0], ["N", "4g", 0.3582, 0.287, 0.9604]], "relaxed_in": "r²SCAN", "starting_structure": "a calculated one from the Alexandria database"}, "values": {"band_gap_eV": 4.57, "gap_type": "indirect", "valence_top_at": "zone-boundary point k = (0, 0.5, 0)", "conduction_bottom_at": "Γ", "least_direct_gap_eV": 5.07, "least_direct_gap_at": "near k = (0.13, 0.5, −0.43)", "band_gap_with_spin_orbit_eV": 4.57}, "ground_state": {"method": "r²SCAN", "program": "dft", "energy_above_hull_meV_per_atom": 47, "band_gap_eV": 3.88, "magnetic_order": "none"}, "notes_on_the_results": {"notes": ["Spin–orbit coupling doesn't change the gap in r²SCAN on this structure, and so is taken not to change HSE06's."]}, "run_times": {"this_property": ["HSE06 single point with band energies (10 atoms, 50 k-points, bands at 6 k-points): 12 s on 16 vCPUs (Intel Xeon).", "r²SCAN+SOC single point with band energies (10 atoms, 60 k-points, with a search for the band edges over many further k-points): 4 s on 16 vCPUs (AMD EPYC).", "Together these used 4.3 vCPU-minutes.", "Of these, the runs added for a study of the band edges with spin–orbit coupling (methods run: r²SCAN+SOC) used 64 vCPU-seconds.", "A calculation may also rest on runs that weren't added for it."]}}